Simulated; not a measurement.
{"formula": "HfSiO4", "space_group": "I4_1/amd", "property": "a dopant's or impurity's charge states, levels and formation energy", "of": {"defect": "Cu on Si's site"}, "series": ["Guests on Si's site in HfSiO4 (I4_1/amd)", "Cu on Si's site in different crystals"], "results": {"r²SCAN": {"method": {"name": "r²SCAN supercell at one k-point, searched from several starting structures in PBEsol, corrected for its size, and set against HSE06's band edges, with the energies of the states that are stable or nearly so from a larger supercell of 252 atoms", "program": "VASP 6.6.1 for the supercells and the alignment of the band edges, and our DFT code for the host's permittivities, gap in HSE06 and competing phases, with our own scripts for the search, the relaxations and the size correction", "known_error": "As it's run here, against 45 measured levels of 3d metals on a site (19 in Si or Ge), this method was 0.21 eV off on average, or 17% of the gap (101% at worst), and mostly too high, where guessing mid-gap is 24% off. Any that it didn't find in the gap (8) count as at its edge. That missed our pass mark, since it often mistook the change from one guest to another. As it's run here, 30 levels of 3d metals were 0.19 eV from measured ones on average, or 22% of their mean depth, and mostly too high. Any that it didn't find in the gap (1) count as at its edge. The tests of the method as it's run here weren't blind: the calculation, and our rules for which values count, were refined after results on those cases had been seen, though nothing was fitted to them. With earlier builds and no larger supercell, a blind test passed our mark on 28 levels of Ti to Cu, nearly all in tetrahedral semiconductors, whose depths were 0.18 eV from measured ones on average (21% of the mean depth), though both in gaps of over 3.5 eV were 0.8 eV too high. Formation energies were checked only for 8 interstitial 3d metals in Si, and were 0.43 eV (16%) from measured ones on average, and mostly too low.", "formation_energies": "They are VASP's, all raised by 0.07 eV, which is our DFT code's difference from it on single points at a charge of −2, each with its own elements. That is because VASP's PAW files here are lighter. At a charge of +1 the shifted energy still lies about 0.12 eV above our DFT code's."}, "values": {"host_band_gap_in_HSE06_eV": 7.25, "stable_charges": [1, 0, -1, -2, -3], "transition_levels": [{"charges": "+1/0", "above_valence_band_eV": 0.81, "below_conduction_band_eV": 6.44}, {"charges": "0/-1", "above_valence_band_eV": 1.7, "below_conduction_band_eV": 5.54}, {"charges": "-1/-2", "above_valence_band_eV": 3.21, "below_conduction_band_eV": 4.03}, {"charges": "-2/-3", "above_valence_band_eV": 5.34, "below_conduction_band_eV": 1.91}], "formation_energy_with_fermi_level_at_valence_band_top_eV": {"+1": 2.97, "0": 3.78, "-1": 5.48, "-2": 8.69, "-3": 14.03}, "formation_energy_with_fermi_level_in_mid_gap_eV": 1.45, "growth_for_these_energies": {"favours_the_defect": "most", "chemical_potentials_from_elements_at_0_K_eV": {"Cu": -0.47, "Si": -7.1}, "in_equilibrium_with": ["O₂ gas at 1000 K and 1 bar", "solid CuO from the Materials Project", "solid HfO₂ from the Materials Project"]}, "unpaired_electrons": {"+1": 4, "0": null, "-1": 2, "-2": 1, "-3": 0}}, "bader_charges": {"method": "Bader's partition of r²SCAN's density in our DFT code, on VASP's structures and spins, in units of e. They are usually much smaller than formal charges.", "by_the_cell's_charge": {"+1": {"guest": 1.49, "atom_that_it_replaces": 3.32, "nearest_neighbours": [{"element": "O", "count": 4, "mean_charge": -0.98, "in_the_perfect_crystal": -1.53}]}, "0": {"guest": 1.48, "atom_that_it_replaces": 3.32, "nearest_neighbours": [{"element": "O", "count": 4, "mean_charge": -1.08, "in_the_perfect_crystal": -1.53}]}, "−1": {"guest": 1.41, "atom_that_it_replaces": 3.32, "nearest_neighbours": [{"element": "O", "count": 4, "mean_charge": -1.19, "in_the_perfect_crystal": -1.53}]}, "−2": {"guest": 1.2, "atom_that_it_replaces": 3.32, "nearest_neighbours": [{"element": "O", "count": 4, "mean_charge": -1.27, "in_the_perfect_crystal": -1.53}]}, "−3": {"guest": 0.79, "atom_that_it_replaces": 3.32, "nearest_neighbours": [{"element": "O", "count": 4, "mean_charge": -1.28, "in_the_perfect_crystal": -1.53}]}}}, "second_code": {"method": "Our DFT code repeated the stable states in r²SCAN as single points on VASP's structures and spins, with its own PAW files and its own energies of the elements. It then searched each for a lower electronic state, with the spin free and the atoms held. The structures, the band edges, any change in a larger supercell and any hydrogen-like estimate are taken from the first calculation, so those aren't checked.", "levels_above_valence_band": {"(+1/0)": {"VASP_eV": 0.81, "dft_eV": 0.82, "difference_as_percent_of_the_gap": 0.3}, "(0/−1)": {"VASP_eV": 1.7, "difference_as_percent_of_the_gap": 0.6}, "(−1/−2)": {"VASP_eV": 3.21, "dft_eV": 3.28, "difference_as_percent_of_the_gap": 0.9}, "(−2/−3)": {"VASP_eV": 5.34, "dft_eV": 5.43, "difference_as_percent_of_the_gap": 1.3}}, "formation_energy_from_the_elements_in_mid_gap": {"VASP_eV": 8.01, "dft_eV": 8.08, "difference_as_percent": 0.8}, "search_by_charge": {"+1": "It found no state more than 0.05 eV lower.", "0": "It found no state more than 0.05 eV lower.", "−1": "It found no state more than 0.05 eV lower.", "−2": "It found no state more than 0.05 eV lower.", "−3": "It found no state more than 0.05 eV lower."}}, "g0w0": {"method": "Our DFT code ran G₀W₀ from r²SCAN, without spin–orbit coupling, on the host's own cell, with a k-mesh of 3×3×3, and on the defect's closed shells, with the supercell's 96 sites and one k-point. A closed shell's quasiparticle gives the level with the atoms held, and our own code corrects that for the cell's size, taking its charge as a point. VASP's energy of the relaxation that follows is added where an electron leaves, and subtracted where one arrives. A level that takes several electrons at once is the mean of its steps. These levels weren't converged in the cell's size or checked against measurements, and a d or f level can depend strongly on the functional from which G₀W₀ starts.", "host's_gap_eV": 8.12, "levels": {"(−2/−3)": {"r²SCAN's_level_as_percent_of_HSE06's_gap": 74, "G₀W₀'s_level_above_its_valence_band_eV": 6.47, "as_percent_of_its_gap": 80, "steps": [{"from_charge": -3, "to_charge": -2, "G₀W₀'s_level_with_the_atoms_held_eV": 5.58, "r²SCAN's_relaxation_energy_eV": 0.96, "change_in_a_larger_supercell_eV": -0.06}]}}}}, "HSE06": {"method": {"name": "HSE06 supercell at one k-point, with the atoms relaxed from where r²SCAN left them after a search in PBEsol, and also from where the other hybrid did, and corrected for its size, with r²SCAN's changes of energy in a larger supercell of 252 atoms", "program": "Our DFT code, after the semilocal runs in VASP 6.6.1, with our own scripts for the search, the relaxations and the size correction", "known_error": "As it's run here, against 45 measured levels of 3d metals on a site (19 in Si or Ge), this method was 0.18 eV off on average, or 16% of the gap (101% at worst), where guessing mid-gap is 24% off. Any that it didn't find in the gap (7) count as at its edge. That missed our pass mark, since it often mistook the change from one guest to another. As it's run here, 30 levels of 3d metals were 0.18 eV from measured ones on average, or 21% of their mean depth. Any that it didn't find in the gap (5) count as at its edge. The tests of the method as it's run here weren't blind: the calculation, and our rules for which values count, were refined after results on those cases had been seen, though nothing was fitted to them."}, "values": {"host_band_gap_eV": 7.25, "stable_charges": [1, 0, -1, -2, -3], "transition_levels": [{"charges": "+1/0", "above_valence_band_eV": 0.49, "below_conduction_band_eV": 6.75}, {"charges": "0/-1", "above_valence_band_eV": 1.25, "below_conduction_band_eV": 6.0}, {"charges": "-1/-2", "above_valence_band_eV": 2.86, "below_conduction_band_eV": 4.39}, {"charges": "-2/-3", "above_valence_band_eV": 5.66, "below_conduction_band_eV": 1.58}], "capture_of_a_carrier": {"charge_before": -1, "captures": "electron", "zero_phonon_line_eV": 4.39, "relaxation_energy_eV": 1.09, "mean_phonon_energy_meV": 84, "huang_rhys_factor": 12.9, "classical_barrier_to_nonradiative_capture_eV": 2.51, "emission_peak_if_radiative_eV": 3.3, "emission_width_at_300_K_eV": 0.74}}}, "DD-RSH-CAM": {"method": {"name": "DD-RSH-CAM supercell at one k-point, with the atoms relaxed from where r²SCAN left them after a search in PBEsol, and also from where the other hybrid did, and corrected for its size, with r²SCAN's changes of energy in a larger supercell of 252 atoms", "program": "Our DFT code, after the semilocal runs in VASP 6.6.1, with our own scripts for the search, the relaxations and the size correction", "known_error": "As it's run here, against 42 measured levels of 3d metals on a site (19 in Si or Ge), this method was 0.23 eV off on average, or 19% of the gap (89% at worst), where guessing mid-gap is 24% off. Any that it didn't find in the gap (7) count as at its edge. That missed our pass mark, since it often mistook the change from one guest to another. It gave no value for 3 more. As it's run here, 27 levels of 3d metals were 0.44 eV from measured ones on average, or 51% of their mean depth. We count that as a miss. Any that it didn't find in the gap (7) count as at its edge. It gave no value for 3 more, which may be the harder ones. The tests of the method as it's run here weren't blind: the calculation, and our rules for which values count, were refined after results on those cases had been seen, though nothing was fitted to them."}, "values": {"host_band_gap_eV": 8.89, "stable_charges": [1, 0, -1, -2, -3], "transition_levels": [{"charges": "+1/0", "above_valence_band_eV": 2.14, "below_conduction_band_eV": 6.76}, {"charges": "0/-1", "above_valence_band_eV": 2.23, "below_conduction_band_eV": 6.66}, {"charges": "-1/-2", "above_valence_band_eV": 3.45, "below_conduction_band_eV": 5.45}, {"charges": "-2/-3", "above_valence_band_eV": 7.7, "below_conduction_band_eV": 1.19}], "capture_of_a_carrier": {"charge_before": -1, "captures": "electron", "zero_phonon_line_eV": 5.45, "relaxation_energy_eV": 1.25, "mean_phonon_energy_meV": 95, "huang_rhys_factor": 13.2, "classical_barrier_to_nonradiative_capture_eV": 3.54, "emission_peak_if_radiative_eV": 4.2, "emission_width_at_300_K_eV": 0.83}}}}, "formation_energy_from_the_elements_in_mid_gap": {"about": "The guest comes from its element at 0 K, and any atom that it replaces returns to its own, so no compound limits their chemical potentials. The Fermi level is in the middle of HSE06's gap, and each method has its own lowest charge there. The elements have r²SCAN's structures and magnetic orders in each method, but for weak moments and moves worth under 0.05 eV, and any change that r²SCAN found in a larger supercell is added in each. Unless it's noted otherwise, the r²SCAN and rev-vdW-DF2 values are VASP's, shifted by our DFT code's difference from it on single points in r²SCAN. The HSE06 value comes from the same code and supercells as its levels, with no dispersion forces. The rev-vdW-DF2 value comes from single points in VASP on r²SCAN's structures and spins, at each charge within 0.5 eV of the lowest in r²SCAN. HSE06's and rev-vdW-DF2's formation energies haven't been checked against measurements.", "r²SCAN": {"program": "VASP, shifted towards our DFT code", "charge": -2, "energy_eV": 8.08}, "HSE06": {"program": "our DFT code", "charge": -2, "energy_eV": 7.92, "by_charge_with_fermi_level_at_valence_band_top_eV": {"+1": 10.57, "0": 11.06, "−1": 12.31, "−2": 15.16, "−3": 20.83}}, "rev-vdW-DF2": {"program": "VASP, shifted towards our DFT code", "charge": -2, "energy_eV": 8.1}, "agreement": {"on_the_sign": "they agree", "spread_eV": 0.18, "spread_as_percent_of_the_mean_size": 2}}, "explaining_quantities": {"about": "These are for the first supercell, and the charges that came out stable, except those whose energy is only an estimate. Each functional relaxes from the last one's structure, and stops once it's predicted to gain under 8 meV more (16 in r²SCAN, after its first step), so distances may be a few hundredths of an Å off its own minimum, or still the last one's. One k-point can split bonds that should be equal, by as much as 6% for a soft centre in a narrow gap, and so a splitting of that size doesn't show a real distortion. A guest's move off its site may be false too. Orbitals are Kohn–Sham ones at the supercell's one k-point, which misses the band edges, and count from that functional's own valence-band top with no correction for the cell's charge, so they aren't transition levels. The nearest atoms needn't all be bonded.", "host_band_edges_on_r²SCAN's_structure_with_the_mean_potentials_aligned": {"r²SCAN": {"valence_band_top_eV": 0.0, "conduction_band_bottom_eV": 5.95}, "HSE06": {"valence_band_top_eV": -0.82, "conduction_band_bottom_eV": 6.43}}, "host_static_permittivity_in_r²SCAN_principal_values": [11.6, 11.6, 11.6], "r²SCAN": {"moments_and_shares": "within VASP's atomic spheres", "nearest_atoms_of_the_replaced_atom_Å": {"O": [1.63, 1.63, 1.63, 1.63]}, "by_charge": {"+1": {"guest_off_its_site_Å": 0.0, "largest_move_of_a_host_atom_Å": 0.17, "the_cell's_moment_μB": 4, "moment_on_the_guest_μB": 1.08, "highest_filled_orbital": {"eV": 0.0, "percent_on_the_guest": 0}, "lowest_empty_orbital": {"eV": 0.1, "percent_on_the_guest": 15}}, "0": {"is_settled": false, "no_atom_moved_in_this_functional": true, "nearest_atoms_Å": {"O": [1.78, 1.78]}, "guest_off_its_site_Å": 0.0, "largest_move_of_a_host_atom_Å": 0.17, "the_cell's_moment_μB": 3, "moment_on_the_guest_μB": 1.08, "highest_filled_orbital": {"eV": 0.15, "percent_on_the_guest": 17}, "lowest_empty_orbital": {"eV": 0.7, "percent_on_the_guest": 37}}, "-1": {"nearest_atoms_Å": {"O": [1.81, 1.81, 1.81, 1.81]}, "guest_off_its_site_Å": 0.0, "largest_move_of_a_host_atom_Å": 0.22, "the_cell's_moment_μB": 2, "moment_on_the_guest_μB": 0.96, "highest_filled_orbital": {"eV": 0.75, "percent_on_the_guest": 42}, "lowest_empty_orbital": {"eV": 1.83, "percent_on_the_guest": 53}}, "-2": {"nearest_atoms_Å": {"O": [1.84, 1.84, 1.87, 1.87]}, "guest_off_its_site_Å": 0.05, "largest_move_of_a_host_atom_Å": 0.32, "the_cell's_moment_μB": 1, "moment_on_the_guest_μB": 0.67, "highest_filled_orbital": {"eV": 2.03, "percent_on_the_guest": 64}, "lowest_empty_orbital": {"eV": 3.3, "percent_on_the_guest": 69}}, "-3": {"nearest_atoms_Å": {"O": [1.87, 1.89, 1.9, 1.93]}, "guest_off_its_site_Å": 0.06, "largest_move_of_a_host_atom_Å": 0.3, "the_cell's_moment_μB": 0, "highest_filled_orbital": {"eV": 4.19, "percent_on_the_guest": 81}, "lowest_empty_orbital": {"eV": 5.99, "percent_on_the_guest": 0}}}}, "HSE06": {"moments_and_shares": "Hirshfeld's and Voronoi's, in our DFT code", "nearest_atoms_of_the_replaced_atom_Å": {"O": [1.62, 1.62, 1.62, 1.62]}, "by_charge": {"+1": {"guest_off_its_site_Å": 0.01, "largest_move_of_a_host_atom_Å": 0.2, "the_cell's_moment_μB": 4, "moment_on_the_guest_μB": 1.04, "highest_filled_orbital": {"eV": -0.07, "percent_on_the_guest": 0}, "lowest_empty_orbital": {"eV": 1.32, "percent_on_the_guest": 1}}, "0": {"nearest_atoms_Å": {"O": [1.76, 1.76]}, "guest_off_its_site_Å": 0.0, "largest_move_of_a_host_atom_Å": 0.17, "the_cell's_moment_μB": 3, "moment_on_the_guest_μB": 1.17, "highest_filled_orbital": {"eV": 0.06, "percent_on_the_guest": 7}, "lowest_empty_orbital": {"eV": 1.76, "percent_on_the_guest": 31}}, "-1": {"nearest_atoms_Å": {"O": [1.79, 1.79, 1.79, 1.79]}, "guest_off_its_site_Å": 0.0, "largest_move_of_a_host_atom_Å": 0.21, "the_cell's_moment_μB": 2, "moment_on_the_guest_μB": 1.09, "highest_filled_orbital": {"eV": 0.5, "percent_on_the_guest": 22}, "lowest_empty_orbital": {"eV": 3.38, "percent_on_the_guest": 53}}, "-2": {"nearest_atoms_Å": {"O": [1.84, 1.84, 1.86, 1.86]}, "guest_off_its_site_Å": 0.04, "largest_move_of_a_host_atom_Å": 0.32, "the_cell's_moment_μB": 1, "moment_on_the_guest_μB": 0.76, "highest_filled_orbital": {"eV": 1.6, "percent_on_the_guest": 43}, "lowest_empty_orbital": {"eV": 5.57, "percent_on_the_guest": 71}}, "-3": {"nearest_atoms_Å": {"O": [1.88, 1.9, 1.91, 1.93]}, "guest_off_its_site_Å": 0.06, "largest_move_of_a_host_atom_Å": 0.32, "the_cell's_moment_μB": 0, "highest_filled_orbital": {"eV": 4.11, "percent_on_the_guest": 74}, "lowest_empty_orbital": {"eV": 7.26, "percent_on_the_guest": 0}}}}, "DD-RSH-CAM": {"moments_and_shares": "Hirshfeld's and Voronoi's, in our DFT code", "nearest_atoms_of_the_replaced_atom_Å": {"O": [1.61, 1.61, 1.61, 1.61]}, "by_charge": {"+1": {"nearest_atoms_Å": {"O": [1.78, 1.95, 1.99]}, "guest_off_its_site_Å": 0.5, "largest_move_of_a_host_atom_Å": 0.39, "the_cell's_moment_μB": 4, "moment_on_the_guest_μB": 0.94, "highest_filled_orbital": {"eV": 0.1, "percent_on_the_guest": 5}, "lowest_empty_orbital": {"eV": 4.03, "percent_on_the_guest": 6}}, "0": {"nearest_atoms_Å": {"O": [1.73, 1.87]}, "guest_off_its_site_Å": 0.24, "largest_move_of_a_host_atom_Å": 0.26, "the_cell's_moment_μB": 3, "moment_on_the_guest_μB": 1.35, "highest_filled_orbital": {"eV": 0.16, "percent_on_the_guest": 2}, "lowest_empty_orbital": {"eV": 4.14, "percent_on_the_guest": 9}}, "-1": {"nearest_atoms_Å": {"O": [1.78, 1.78, 1.78, 1.78]}, "guest_off_its_site_Å": 0.01, "largest_move_of_a_host_atom_Å": 0.2, "the_cell's_moment_μB": 2, "moment_on_the_guest_μB": 1.35, "highest_filled_orbital": {"eV": 0.23, "percent_on_the_guest": 4}, "lowest_empty_orbital": {"eV": 5.9, "percent_on_the_guest": 63}}, "-2": {"nearest_atoms_Å": {"O": [1.85, 1.85, 1.86, 1.86]}, "guest_off_its_site_Å": 0.03, "largest_move_of_a_host_atom_Å": 0.31, "the_cell's_moment_μB": 1, "moment_on_the_guest_μB": 0.88, "highest_filled_orbital": {"eV": 1.07, "percent_on_the_guest": 25}, "lowest_empty_orbital": {"eV": 8.87, "percent_on_the_guest": 0}}, "-3": {"nearest_atoms_Å": {"O": [1.89, 1.91, 1.92, 1.94]}, "guest_off_its_site_Å": 0.05, "largest_move_of_a_host_atom_Å": 0.33, "the_cell's_moment_μB": 0, "highest_filled_orbital": {"eV": 3.73, "percent_on_the_guest": 71}, "lowest_empty_orbital": {"eV": 8.87, "percent_on_the_guest": 0}}}}}, "structure": {"host": {"relaxed_in": "r²SCAN", "relaxed_by": "our DFT code", "origin_choice": 2, "cell": {"a": 6.581, "c": 5.971}, "sites": [["Hf", "4a", 0, 0.75, 0.125], ["Si", "4b", 0, 0.25, 0.375], ["O", "16h", 0, 0.0654, 0.1948]], "starting_structure": "a measured one from the Crystallography Open Database"}, "defect_in_r²SCAN": {"supercell_vectors_Å": [[6.581, -6.581, 5.971], [6.581, 6.581, 5.971], [-6.581, -6.581, 5.971]], "the_16_nearest_atoms_from_the_guest_by_charge_Å": {"+1": [["O", -0.01, 1.27, -1.24], ["O", 1.27, -0.02, 1.24], ["O", -1.27, 0.0, 1.24], ["O", 0.0, -1.27, -1.24], ["Hf", 0.0, 0.0, -3.06], ["Hf", 0.0, 0.0, 3.06], ["O", 0.0, 2.06, 2.58], ["O", 2.06, 0.0, -2.58], ["O", -2.06, 0.0, -2.58], ["O", 0.0, -2.07, 2.58], ["O", 3.26, 1.21, -0.41], ["O", 1.21, 3.26, 0.41], ["O", -1.21, 3.26, 0.41], ["O", -3.27, 1.21, -0.41], ["O", 1.21, -3.27, 0.41], ["O", 3.27, -1.22, -0.41]], "0, not settled": [["O", 0.0, 1.27, -1.24], ["O", 1.27, 0.0, 1.24], ["O", 0.0, -1.27, -1.24], ["O", -1.27, -0.01, 1.24], ["Hf", 0.0, 0.0, 3.02], ["Hf", 0.0, 0.0, -3.02], ["O", 0.0, 2.08, 2.58], ["O", 2.08, 0.0, -2.58], ["O", -2.08, 0.0, -2.58], ["O", 0.0, -2.08, 2.58], ["O", 3.28, 1.21, -0.41], ["O", 1.21, 3.28, 0.41], ["O", 3.28, -1.22, -0.41], ["O", -3.28, -1.21, -0.41], ["O", -1.21, -3.28, 0.41], ["O", -1.22, 3.28, 0.41]], "-1": [["O", 0.0, -1.26, -1.3], ["O", -1.26, 0.0, 1.3], ["O", 0.0, 1.26, -1.3], ["O", 1.26, 0.0, 1.3], ["Hf", 0.0, 0.0, 3.0], ["Hf", 0.0, 0.0, -3.0], ["O", 0.0, -2.1, 2.61], ["O", -2.1, 0.0, -2.61], ["O", 0.0, 2.1, 2.61], ["O", 2.1, 0.0, -2.61], ["O", -1.21, -3.26, 0.41], ["O", -3.26, -1.21, -0.41], ["O", -3.26, 1.22, -0.41], ["O", 1.22, -3.26, 0.41], ["O", -1.21, 3.26, 0.41], ["O", 3.26, 1.22, -0.41]], "-2": [["O", -0.22, 1.26, -1.33], ["O", 1.26, -0.22, 1.33], ["O", 0.13, -1.32, -1.32], ["O", -1.32, 0.13, 1.32], ["Hf", -0.03, -0.03, 2.96], ["Hf", -0.03, -0.03, -2.96], ["O", 2.07, 0.02, -2.61], ["O", 0.02, 2.07, 2.61], ["O", -0.09, -2.14, 2.61], ["O", -2.14, -0.09, -2.61], ["O", 3.21, 1.17, -0.4], ["O", 1.17, 3.21, 0.4], ["O", 3.25, -1.27, -0.43], ["O", -1.27, 3.25, 0.43], ["O", -1.24, -3.28, 0.4], ["O", -3.28, -1.24, -0.4]], "-3": [["O", -0.02, 1.28, -1.37], ["O", 1.33, -0.1, 1.34], ["O", -1.35, -0.09, 1.34], ["O", -0.02, -1.39, -1.34], ["Hf", -0.01, -0.07, 2.91], ["Hf", -0.01, -0.06, -2.93], ["O", -0.01, 2.04, 2.59], ["O", 2.09, -0.06, -2.61], ["O", -2.12, -0.06, -2.61], ["O", -0.01, -2.18, 2.6], ["O", 1.22, 3.22, 0.41], ["O", -1.24, 3.22, 0.41], ["O", 3.26, 1.16, -0.43], ["O", -3.29, 1.16, -0.43], ["Si", -0.01, 3.21, 1.46], ["O", 3.27, -1.29, -0.43]]}}}, "notes": {"on all the methods": ["Charges from +1 to −3 were calculated, in a supercell of 96 atoms whose images lie 11.1 Å apart. There, at one mean-value k-point, away from Γ, VASP relaxed 38 defect structures with PBEsol, and then, with r²SCAN, the best at each charge that the defect held. A relaxation stops, often at its first step in the second functional, once it is predicted to gain under 4 meV more in the first or 8 meV in the second (16 after its first step), and that gain is counted. One that runs out of steps may have up to 50 meV left. The size correction (after Kumagai and Oba) uses a static permittivity of 11.6. Of the structures in PBEsol, 20 began from random distortions, at charges of +1, 0, −1, −2 and −3. Where PBEsol left other forms near the best there, the lowest few were relaxed in r²SCAN too. That stage found no clearly lower state that is counted. Since the first supercell's size can decide between close structures, one more of them, at a charge of −3, was relaxed in r²SCAN in a larger one too. No clearly lower state came of that. Afterwards the best structure was relaxed again in r²SCAN with another net moment: 2 μB at +1 and 4 μB at +1. Such starting structures were picked by the spins that a hybrid or a second code had found in a first pass, by close d orbitals, or by the next charge's new spin. That gave a lower state, in the first supercell by 0.17 eV at +1 (from 0 to 4 μB).", "Only the nearest neighbours are listed, so longer bonds may be left out.", "Every value leaves out spin–orbit coupling, which in r²SCAN hardly changes the host's gap.", "The host was relaxed with its symmetry kept. On a coarser k-mesh that both codes took, VASP's gap with the supercell's PAW files differs from our DFT code's in HSE06 by −0.108 eV (−1.5%), and in DD-RSH-CAM by −0.195 eV (−2.2%). The conduction-band bottom is set by our DFT code's gap, so depths below it from VASP's cells would change by as much against VASP's own.", "DD-RSH-CAM's share of exact exchange comes from the electronic permittivity in r²SCAN, and wasn't made self-consistent. Fitted to the screening in the random-phase approximation on r²SCAN's bands, its inverse range is 1.49 Å⁻¹.", "The search can still miss a lower structure. In 91 settled defects of a random sample, twelve further random starting structures at each charge that they held lowered the least energy at some Fermi level by over 0.1 eV in 11, in r²SCAN's first supercell. The median of those falls was 0.4 eV (17% of the gap), and the largest 1.9 eV. Counting unstable charges too, 27 of 424 states fell by over 0.1 eV. This record's values include no such further random structures.", "To scale any error here, 0.1 eV is 1.4% of this crystal's gap in HSE06. The tests and other runs of ours that the methods' notes cite mostly used earlier builds of the programs."], "on r²SCAN": ["Aligned by the mean electrostatic potential, HSE06's valence-band top lies 0.82 eV below r²SCAN's, and its conduction-band bottom 0.48 eV above r²SCAN's, whose gap is 5.95 eV with the supercell's settings. Unless it is said below, a deep level stays put while those edges move, so its depth changes by that edge's shift.", "With r²SCAN, VASP also relaxed the states that are stable or nearly so in a larger supercell, of 252 atoms whose images lie 14.5 Å apart, and corrected them likewise. That changed their energies by −0.01 eV at +1, −0.01 eV at 0, +0.02 eV at −1, +0.05 eV at −2 and −0.01 eV at −3. The results include those changes, while the structures and the relaxation that follows a capture are the first cell's. Any other charge takes the change of the nearest one that was repeated. Counting from the valence-band top, the first cell alone gave (+1/0) at 0.81 eV; (0/−1) at 1.67 eV; (−1/−2) at 3.18 eV; (−2/−3) at 5.40 eV.", "At a charge of −3, it has 4 O at 1.87 to 1.93 Å, where Si had 4 O at 1.62 Å. At a charge of −2, with one unpaired electron and 68% of the atoms' spin on one Cu, it has 4 O at 1.85 Å, where Si had 4 O at 1.62 Å. At a charge of −1, with two unpaired electrons and 49% of the atoms' spin on one Cu, it has 4 O at 1.81 Å, where Si had 4 O at 1.62 Å. At a charge of 0, with three unpaired electrons and 38% of the atoms' spin on one Cu, it has 4 O at 1.78 Å, where Si had 4 O at 1.62 Å.", "Of that relaxation, 0.35 eV is the correction for the cell's size, mostly for the ions' polarisation beyond it. The motion and its forces are only those within the cell. By the forces that set off that motion, the phonons' mean energy is 76 meV, and so the Huang–Rhys factor is 12. That makes the band 0.62 eV wide at half its height in the cold, and 0.65 eV at 300 K. The two states' parabolas cross 2.7 eV up, which is the classical barrier to capture without light. Any error in HSE06's gap passes into these energies. Stiff modes rule the phonons' mean energy, so the Huang–Rhys factor is a lower bound. This isn't the light of a transition within Cu's own d or f shells, which wasn't calculated. The electron is taken from its band's edge, though by this method it first traps itself in this crystal, by 0.55 eV, which would lower the zero-phonon line by as much. In our tests of an earlier version of this method in GaN, emission peaks were 0.15 to 0.9 eV too low, or 4 to 26% of its gap.", "Where Cu has a partly filled d or f shell, its levels are less sure, since r²SCAN misplaces such a shell. The spin isn't settled, since in the first supercell, with one unpaired electron the charge of 0 lies only about 0.15 eV higher than with three.", "O₂ is taken as no richer than at 1000 K and 1 bar, and all else is at 0 K. With the Fermi level less than 2.90 eV below the conduction-band bottom its energy is below zero, so it would form until it had pushed the Fermi level back.", "The size correction reaches 1.6 eV in the first supercell, so the energy at a charge of −3 is less sure. The level (+1/0) lies inside r²SCAN's own valence band, and would leave the gap if it moved with that edge to HSE06's. HSE06 often makes so wide a gap too narrow, by a few tenths of an eV or, in the widest, by over 2 eV, so levels may lie further from one edge or both than is given, and one just inside the true gap may be missed. The edges' error also passes into the formation energies of charged states, and of those with a shallow or localised carrier.", "The chemical potentials rest on energies at 0 K in r²SCAN, by our DFT code, of the elements, the host and any competing phases, each relaxed within its symmetry and searched for lower magnetic states in small cells. Those phases were picked from lists of known and predicted crystals by earlier calculations and learned potentials' estimates, so one may have been missed. Unmeasured cells that seem to be only the host with a little of the guest weren't counted."], "on HSE06": ["Our DFT code then relaxed the perfect cell and ten of the defect's structures in HSE06, on the same lattice. The perfect cell's atoms moved by up to 0.01 Å, which gained 0.07 eV, and the defect's structures were given the same moves beforehand. The valence-band top and the gap of 7.24 eV are HSE06's by our DFT code for the crystal's own cell, whose atoms were relaxed likewise, but on a k-mesh and with its symmetry kept. That hardly changed the gap.", "At each structure's end our DFT code searched for a lower electronic state, with the net spin free. The atoms were held in that search, so it can miss a state that is lower only once they have moved. For the states that count it found none more than 0.03 eV lower.", "At a charge of +1 the defect was also relaxed from the structure and spin that it has in DD-RSH-CAM, which gave no clearly lower state that it holds tightly. At a charge of 0 the defect was also relaxed from the structure and spin that it has in DD-RSH-CAM, which gave no clearly lower state that it holds tightly.", "With r²SCAN, VASP also relaxed the states that are stable or nearly so in a larger supercell, of 252 atoms whose images lie 14.5 Å apart, and corrected them likewise. That changed their energies by −0.01 eV at +1, −0.01 eV at 0, +0.02 eV at −1, +0.05 eV at −2 and −0.01 eV at −3. HSE06 wasn't run in that cell, and its energies at those charges are given the same changes. Any other charge takes the change of the nearest one that was repeated.", "As the Fermi level rises through the gap, the defect's charge goes from +1 to 0, then −1, then −2, then −3. (+1/0) lies 0.49 eV above the valence-band top and 6.75 eV below the conduction-band bottom. (0/−1) lies 1.25 eV above the valence-band top and 6.00 eV below the conduction-band bottom. (−1/−2) lies 2.86 eV above the valence-band top and 4.39 eV below the conduction-band bottom. (−2/−3) lies 5.66 eV above the valence-band top and 1.58 eV below the conduction-band bottom.", "Counting from the valence-band top, the study from r²SCAN's energies, in the same gap, has (+1/0) at 0.81 eV; (0/−1) at 1.70 eV; (−1/−2) at 3.21 eV; (−2/−3) at 5.34 eV.", "At a charge of −3, it has 4 O at 1.88 to 1.93 Å, where Si had 4 O at 1.62 Å. At a charge of −2, with one unpaired electron and 76% of the atoms' spin on one Cu, it has 4 O at 1.85 Å, where Si had 4 O at 1.62 Å. At a charge of −1, with two unpaired electrons and 55% of the atoms' spin on one Cu, it has 4 O at 1.79 Å, where Si had 4 O at 1.62 Å.", "The defect's own relaxation in HSE06 gained 0.12 eV at +1, 0.01 eV at 0, 0.02 eV at −1, 0.02 eV at −2 and 0.02 eV at −3.", "At a charge of −1 the defect can capture an electron from the conduction-band bottom, which frees 4.39 eV. The atoms then move, by 2.2 amu^½ Å in mass-weighted distance, and give 1.09 eV to phonons, so the emission peaks at 3.30 eV. Of that relaxation, 0.35 eV is the correction for the cell's size, mostly for the ions' polarisation beyond it. The motion and its forces are only those within the cell. By the forces that set off that motion, the phonons' mean energy is 84 meV, and so the Huang–Rhys factor is 13. That makes the band 0.71 eV wide at half its height in the cold, and 0.74 eV at 300 K. The two states' parabolas cross 2.5 eV up, which is the classical barrier to capture without light. Any error in HSE06's gap passes into these energies. Stiff modes rule the phonons' mean energy, so the Huang–Rhys factor is a lower bound. This isn't the light of a transition within Cu's own d or f shells, which wasn't calculated. This hybrid's light, as it's calculated here, wasn't checked against measurement.", "Where Cu has a partly filled d or f shell, its levels are less sure, since its starting structures and spins come from semilocal functionals, and a hybrid too can misplace such a shell.", "HSE06 often makes so wide a gap too narrow, by a few tenths of an eV or, in the widest, by over 2 eV, so levels may lie further from one edge or both than is given, and one just inside the true gap may be missed.", "The search can miss holes that are trapped on separate anions, and the hybrid was given a further start for them only where its notes say so, on one choice of atoms. So a state with several holes may lie lower than any here, by some tenths of an eV or more, which would move or add levels on the valence band's side."], "on DD-RSH-CAM": ["Our DFT code then relaxed the perfect cell and nine of the defect's structures in DD-RSH-CAM, on the same lattice. The perfect cell's atoms moved by up to 0.01 Å, which gained 0.30 eV, and the defect's structures were given the same moves beforehand. The valence-band top and the gap of 8.89 eV are DD-RSH-CAM's by our DFT code for the crystal's own cell, whose atoms were relaxed likewise, but on a k-mesh and with its symmetry kept. That narrowed the gap by 0.03 eV. DD-RSH-CAM's share of exact exchange falls from 100% at short range to 27% at long range, which is the inverse of the crystal's electronic permittivity, and is half way between at 0.3 Å. Where a band edge is made of d levels whose shell isn't full, DD-RSH-CAM's gap can be far too wide: by 1 to 3 eV in the monoxides from MnO to NiO (Liu et al., 2020, J. Phys.: Condens. Matter 32, 015502). In our tests it is 0.7 eV too wide in TiO₂, whose shell is empty, and in LiCoO₂, whose cobalt has no moment, it is 6.5 eV where HSE06 gives 4.2.", "At each structure's end our DFT code searched for a lower electronic state, with the net spin free. The atoms were held in that search, so it can miss a state that is lower only once they have moved. At a charge of 0 the state that counts is that search's, with three unpaired electrons, and lies 0.12 eV below the state with one unpaired electron from which the search began, which is part of its gain on relaxing.", "At a charge of +1 the defect was also relaxed from the structure and spin that it has in HSE06, which gave no clearly lower state that it holds tightly.", "With r²SCAN, VASP also relaxed the states that are stable or nearly so in a larger supercell, of 252 atoms whose images lie 14.5 Å apart, and corrected them likewise. That changed their energies by −0.01 eV at +1, −0.01 eV at 0, +0.02 eV at −1, +0.05 eV at −2 and −0.01 eV at −3. DD-RSH-CAM wasn't run in that cell, and its energies at those charges are given the same changes. Any other charge takes the change of the nearest one that was repeated.", "As the Fermi level rises through the gap, the defect's charge goes from +1 to 0, then −1, then −2, then −3. (+1/0) lies 2.14 eV above the valence-band top and 6.76 eV below the conduction-band bottom. (0/−1) lies 2.23 eV above the valence-band top and 6.66 eV below the conduction-band bottom. (−1/−2) lies 3.45 eV above the valence-band top and 5.45 eV below the conduction-band bottom. (−2/−3) lies 7.70 eV above the valence-band top and 1.19 eV below the conduction-band bottom.", "Counting from the valence-band top, the study from r²SCAN's energies, in HSE06's gap of 7.2 eV, has (+1/0) at 0.81 eV; (0/−1) at 1.70 eV; (−1/−2) at 3.21 eV; (−2/−3) at 5.34 eV.", "At a charge of −3, it has 4 O at 1.89 to 1.94 Å, where Si had 4 O at 1.61 Å. At a charge of −2, with one unpaired electron and 87% of the atoms' spin on one Cu, it has 4 O at 1.85 Å, where Si had 4 O at 1.61 Å. At a charge of −1, with two unpaired electrons and 67% of the atoms' spin on one Cu, it has 4 O at 1.78 Å, where Si had 4 O at 1.61 Å. At a charge of 0, with three unpaired electrons and 77% of the atoms' spin on one Cu and one O, it has 4 O at 1.73 to 1.87 Å, where Si had 4 O at 1.61 Å.", "The defect's own relaxation in DD-RSH-CAM gained 0.87 eV at +1, 1.04 eV at 0, 0.03 eV at −1, 0.04 eV at −2 and 0.08 eV at −3.", "At a charge of −1 the defect can capture an electron from the conduction-band bottom, which frees 5.45 eV. The atoms then move, by 1.9 amu^½ Å in mass-weighted distance, and give 1.25 eV to phonons, so the emission peaks at 4.20 eV. Of that relaxation, 0.36 eV is the correction for the cell's size, mostly for the ions' polarisation beyond it. The motion and its forces are only those within the cell. By the forces that set off that motion, the phonons' mean energy is 95 meV, and so the Huang–Rhys factor is 13. That makes the band 0.81 eV wide at half its height in the cold, and 0.83 eV at 300 K. The two states' parabolas cross 3.5 eV up, which is the classical barrier to capture without light. Any error in DD-RSH-CAM's gap passes into these energies. Stiff modes rule the phonons' mean energy, so the Huang–Rhys factor is a lower bound. This isn't the light of a transition within Cu's own d or f shells, which wasn't calculated. This hybrid's light, as it's calculated here, wasn't checked against measurement.", "Where Cu has a partly filled d or f shell, its levels are less sure, since its starting structures and spins come from semilocal functionals, and a hybrid too can misplace such a shell.", "The charge 0 is stable by only 0.04 eV, which is within this method's error, so it may not be stable at all.", "The search can miss holes that are trapped on separate anions, and the hybrid was given a further start for them only where its notes say so, on one choice of atoms. So a state with several holes may lie lower than any here, by some tenths of an eV or more, which would move or add levels on the valence band's side."]}, "run_times": ["HSE06 single point, with a search for lower states, in our DFT code, 2 runs (96 atoms): 658 to 2,677 s each on 8 vCPUs (AMD EPYC).", "HSE06 relaxation, with a search for lower states, in our DFT code, 11 runs (96 atoms): 410 to 17,343 s each on 8 vCPUs (AMD EPYC, Intel Xeon).", "HSE06 band edges of the host in our DFT code (12 atoms): 18 s on 16 vCPUs (AMD EPYC).", "HSE06 relaxation of the host's own cell in our DFT code (12 atoms): 39 s on 8 vCPUs (AMD EPYC).", "HSE06 band edges of the host in our DFT code (12 atoms): 88 s on 8 vCPUs (Intel Xeon).", "DD-RSH-CAM single point, with a search for lower states, in our DFT code, 2 runs (96 atoms): 839 to 9,164 s each on 8 vCPUs (AMD EPYC, Intel Xeon).", "DD-RSH-CAM relaxation, with a search for lower states, in our DFT code, 10 runs (96 atoms): 620 to 21,309 s each on 8 vCPUs (AMD EPYC, Intel Xeon).", "DD-RSH-CAM band edges of the host in our DFT code (12 atoms): 33 s on 16 vCPUs (AMD EPYC).", "DD-RSH-CAM relaxation of the host's own cell in our DFT code (12 atoms): 637 s on 8 vCPUs (Intel Xeon).", "DD-RSH-CAM band edges of the host in our DFT code (12 atoms): 148 s on 8 vCPUs (Intel Xeon).", "HSE06 single point of a reference in our DFT code, 2 runs (1 to 2 atoms): 11 to 38 s each on 8 vCPUs (AMD EPYC).", "r²SCAN single point, with a search for lower states, in our DFT code, 6 runs (96 atoms): 58 to 1,018 s each on 8 vCPUs (AMD EPYC, Intel Xeon).", "r²SCAN single point of a reference in our DFT code, 2 runs (1 to 2 atoms): 3 to 4 s each on 8 vCPUs (AMD EPYC).", "G₀W₀ of the host in our DFT code (12 atoms): 10 s on 16 vCPUs (AMD EPYC).", "G₀W₀ of a doped supercell in our DFT code (96 atoms): 217 s on 16 vCPUs (Intel Xeon)."]}